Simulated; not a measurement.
{"formula": "WOCl4", "space_group": "I4", "property": "the optical frequencies, with the atoms that move in each", "method": {"name": "lattice dynamics at Γ, starting from the crystal as relaxed in RPBE", "program": "our DFT code", "run_in": "RPBE", "as_run": ["Our DFT code calculated the vibrations at Γ by perturbation theory in RPBE, for the relaxed crystal."], "in_general": "The harmonic frequencies at the zone centre of the primitive cell are calculated in the ground state's own method and magnetic order, for a metal or an insulator. They leave out the longitudinal shift, anharmonicity and the rest of the zone, so they can't show that a crystal is stable. Against 15 or more crystals' measurements, r²SCAN's and HSE06's highest frequency was typically 2 or 3% off, more if soft. Our DFT code gives the force constants, or VASP the forces on displaced atoms, from which our own scripts take them. The scripts impose the crystal's symmetry and the acoustic sum rule, and find the modes."}, "notes": ["Our DFT code calculated the vibrations at Γ by perturbation theory in RPBE, for the relaxed crystal."], "caution": "Some of these results are doubtful; see the notes after them.", "values": {"lowest_optical_vibration_at_Γ_in_cm⁻¹": 6, "highest_vibration_at_Γ_without_the_longitudinal_shift_in_cm⁻¹": 1001}, "structure": {"cell": {"a": 9.506, "c": 5.594}, "sites": [["W", "2a", 0, 0, 0], ["O", "2a", 0, 0, 0.3028], ["Cl", "8c", 0.0275, 0.7652, 0.9034]], "relaxed_in": "RPBE", "starting_structure": "a measured one from the Crystallography Open Database"}, "notes_on_the_results": {"notes": ["Optical vibrations at Γ in cm⁻¹, each with the element that has the largest share of its kinetic energy: 6 (100% Cl), 30 (×2, 87% Cl), 48 (100% Cl), 149 (×2, 82% Cl), 155 (63% Cl), 217 (100% Cl), 255 (×2, 80% O), 302 (100% Cl), 356 (×2, 75% Cl), 381 (96% Cl), 1001 (92% O). In a polar crystal these are the transverse frequencies.", "The lowest frequency is too near zero to tell whether the crystal would distort, since for such a vibration a real one under 20 cm⁻¹ can't be told from an imaginary one.", "Each element's frequency in cm⁻¹, if one of its atoms moved in every primitive cell, all in step, with the other atoms held, as a root mean square over sites and directions: W 238, O 586 and Cl 213. The root mean square of all the frequencies at Γ, with the three acoustic ones as zero, is 311 cm⁻¹."], "on_the_method": {"caveats": ["The lowest frequency is too near zero to tell whether the crystal would distort, since for such a vibration a real one under 20 cm⁻¹ can't be told from an imaginary one.", "Its layers, chains or molecules are all but unbound in this functional, so its volume probably depends on where the relaxation stopped."]}}, "run_times": {"this_calculation": ["Our DFT code, RPBE DFPT Γ-point phonons with their ground state (6 atoms, 81 k-points): 15 s on 16 vCPUs (AMD EPYC)."]}}